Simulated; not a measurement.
{"step": "SiClI3* → SiClI2* + I*", "face": "MnP-type RhSi(011)", "about": "Part of a network of reactions for the thermal atomic layer deposition of RhSi on itself. The slab was cut from the crystal at rev-vdW-DF2's lattice (a = 5.570, b = 3.107, c = 6.393 Å), and is 7.0 Å thick, with its lowest 50% of atoms held and Si outermost. In rev-vdW-DF2 it had the lowest surface energy of 38 endings of 9 low-index faces that aren't polar, each in its smallest cell, at chemical potentials midway between those of the film's equilibria with its two neighbouring solids. In rev-vdW-DF2's tests of this slab with Cl, CO and an adatom, a finer k-mesh than the energies' moved an energy of adsorption by up to 0.02 eV (1.2%), and more held layers by 0.05 eV (3.8%), where the percentages are of those energies' mean size. The film is taken to be this form of the crystal, though it may grow in another, or be amorphous.", "method": "Plane-wave PAW DFT in our DFT code. rev-vdW-DF2 made the structures and vibrations, from starts that learned potentials proposed, and r²SCAN+rVV10, optB88-vdW and RPBE are single points on those structures. optB88-vdW is close kin to rev-vdW-DF2, so their agreement shows little, and RPBE has no dispersion, so it binds large fragments too weakly. A star marks what is adsorbed. Each fragment is alone in its cell on a clean face, where a film that grows is crowded and rough. Energies are electronic, with no zero-point energy unless they say so. The slab is Rh48Si48, with its lowest 48 atoms held, in a cell of 1.58 nm² by 27.5 Å, with a dipole correction. Its k-mesh is 2×2 shifted for structures and 2×2 shifted for energies, which are extrapolated from a Gaussian smearing of 0.2 eV. Each energy had a search for lower electronic states. rev-vdW-DF2's also tested for a magnet, and the other methods have spin only where it found one. Wavenumbers are with the slab held still, so by the reduced mass the stretch of a bond to one of its atoms is too low, by up to about half where that atom is much the lighter. Reactants and products are each at their lowest found, and apart, from runs that aren't among those timed here. For a metal complex that any cycle doses, a whole silane, H2, O2, O3 and N2O, that is only among the forms in which it lands from the gas. Free molecules and solids were relaxed in rev-vdW-DF2 too, in cells and meshes of their own, and each method has one cutoff for them and the slab. Atoms count as bonded within 1.22 times the sum of their covalent radii plus 0.1 Å, and hollows of different stacking aren't told apart.", "search": "The learned potential PET-MAD began 18 scans and 40 guesses with the bonds half made, and refined the lowest, which it also tried at 24 other places. Another learned potential climbed from 32 copies of the lowest tops. DFT tried 3 of the lowest paths, and a lower one may exist. Moves between sites and conformers are taken to be faster than the step. One calculator jumped between all these structures, which is the likely cause of any warning on its trajectory's energy.", "known_errors": ["Against 15 barriers of small molecules on Ru, Rh, Ir and NiAl, derived from measurements (three are those of functionals that match molecular beams, one of them RPBE), the mean absolute error was 0.41 eV (46% of the mean size) in rev-vdW-DF2, 0.50 (55%) in r²SCAN+rVV10, 0.35 (39%) in optB88-vdW and 0.16 (18%) in RPBE. On average rev-vdW-DF2 put the 7 from the gas 0.56 eV (77%) too low, the 5 splittings on the surface 0.29 eV (31%) too low and the 3 recombinations 0.28 eV (22%) too high. In rev-vdW-DF2, 29 differences between them of over 0.2 eV (0.87 on average) were 58% off, and 86% had the right sign. So rev-vdW-DF2 missed our pass mark (0.2 eV and 25%, with differences under 50% off and 85% right in sign). RPBE met it. Trends between faces are barely tested. No measured case had a halogen, a precursor or a large ligand, or was on Mo or a silicide.", "A random 162 steps were searched again on PET-MAD alone, about three times as hard and from another seed. In rev-vdW-DF2 its top was over 0.1 eV lower (about 14% of a typical barrier) in 24, and that much higher in 11. Only 10 of the lower ones were converged saddles that lead to the products, and those were at most 0.5 eV lower.", "As a test of the program alone, VASP made r²SCAN+rVV10 single points on the same structures for 1099 steps of smaller fragments without spin. Its barriers differed from our DFT code's by a mean 0.004 eV (0.6% of their mean size), and by at most 0.03."], "outcome": "The top is a saddle that was converged on DFT's forces, with a negative curvature along its mode. DFT relaxations from its two sides gave the structures before and after it. Those could stop at 0.05 eV/Å, so either may be a shelf and no true minimum.", "top_above_the_reactants_eV": {"rev-vdW-DF2": 0.0, "r²SCAN+rVV10": 0.05, "optB88-vdW": 0.0, "RPBE": -0.09, "range": "0.14 eV, of values near zero (0.05 eV without RPBE)"}, "top_above_the_free_molecule_eV": {"rev-vdW-DF2": -0.96, "r²SCAN+rVV10": -0.91, "optB88-vdW": -1.04, "RPBE": 0.34, "range": "1.38 eV, 170% of their mean size (0.13 eV without RPBE)", "signs": "differ, but only by RPBE's"}, "rates": {"about": "By transition-state theory, at kT/h over the highest in free energy of the top and the two sides, with no tunnelling, diffusion or count of equivalent paths. Where two fragments meet, a constant is per site, and is to be multiplied by both coverages. The adsorbate's atoms vibrate harmonically on a rigid slab, with imaginary modes and those under 50 cm⁻¹ raised to that, which understates the entropy of what is loosely bound.", "°C": [200, 300, 400], "forward": {"rev-vdW-DF2_zero_point_change_to_the_top_eV": -0.01, "rev-vdW-DF2_prefactor_over_the_top_at_300_°C_per_s": "2.3e+12", "log10_rate_constant_per_s": {"rev-vdW-DF2": [12.5, 12.5, 12.5], "r²SCAN+rVV10": [11.9, 12.0, 12.1], "optB88-vdW": [12.4, 12.4, 12.4], "RPBE": [13.0, 13.1, 13.1], "range": [1.1, 1.1, 1.0], "range_without_RPBE": [0.6, 0.5, 0.4]}}, "from_the_gas": {"about": "Of an ideal gas that is trapped at every collision, and then either leaves or takes this step, on 15 sites a nm².", "collisions_per_site_and_s_at_10_Pa": [3800.0, 3500.0, 3200.0], "log10_chance_per_collision": {"rev-vdW-DF2": [0.0, 0.0, 0.0], "r²SCAN+rVV10": [0.0, 0.0, 0.0], "optB88-vdW": [0.0, 0.0, 0.0], "RPBE": [-9.2, -8.1, -7.3], "range": [9.2, 8.1, 7.3], "range_without_RPBE": [0.0, 0.0, 0.0]}}}, "in_rev-vdW-DF2": {"apart": {"SiClI3*": "I to 1 Rh (×2)", "I*": "I to 2 Rh and 1 Si"}, "along_the_path": {"before": {"eV_against_the_top_on_the_structures_mesh": 0.0, "parting_Si2–I5_Å": 2.58, "bonded": "I to 1 Si; I to 1 Rh"}, "top": {"eV_against_the_top_on_the_structures_mesh": 0.0, "parting_Si2–I5_Å": 2.68, "bonded": "I to 1 Si; I to 2 Rh"}, "after": {"eV_against_the_top_on_the_structures_mesh": -2.04, "parting_Si2–I5_Å": 4.35, "bonded": "Si to 2 Rh; I to 1 Si (×2); I to 2 Rh"}}, "at_the_top": {"bonds_to_the_slab_Å": {"I3–Si(s)": [2.87], "I5–Rh(s)": [2.81, 3.12]}, "own_bonds_Å": {"Cl1–Si2": 2.08, "Si2–I3": 2.58, "Si2–I4": 2.5, "Si2–I5": 2.68}, "bader_charge_e": -0.11, "bader_charges_e": {"Cl1": -0.71, "Si2": 1.4, "I3": -0.3, "I4": -0.36, "I5": -0.14}, "work_function_eV": {"clean": 4.84, "with_it": 4.75}, "d_band_centre_of_the_bonded_atoms_when_clean_eV": -2.06, "largest_move_of_a_slab_atom_Å": 0.12, "wavenumbers_cm-1": "13i 13 18 28 33 51 62 67 77 91 95 136 292 326 500", "structure_Å": "Cl1 0.00 0.00 5.64; Si2 -0.13 -0.26 3.58; I3 2.08 -1.40 2.87; I4 -1.97 -1.89 3.09; I5 -0.51 1.83 1.95; Si(s) 1.61 -0.98 0.08; Rh(s) -1.17 3.24 -0.75; Rh(s) 0.88 1.25 -0.42"}}, "notes": ["SiClI2* has no energy, as it relaxed to SiClI* + I*.", "SiClI3* is taken as it lands from the gas, with no full bond from its Si to the slab. A form with one may be much lower, and may be the one in which it lands on another face.", "Past the top further bonds part, to give SiClI* + 2 I*, so the path doesn't end at the equation's products, and any backward rate follows only from detailed balance.", "In RPBE the reactant lies above the free molecule at this structure, so that method's rates here mean little.", "In RPBE the top lies below the reactants or the products, so the barrier is only the rise to the higher of those."], "run_times": ["a search for a fragment's poses with the learned potential PET-MAD (101 atoms): 569 s on 16 vCPUs (AMD EPYC).", "a search for a step's saddles with the learned potential PET-MAD (101 atoms): 1,280 s on 16 vCPUs (AMD EPYC).", "rev-vdW-DF2 search for a saddle and its ends in our DFT code, with the learned potential PET-MAD choosing the steps, 2 runs (101 atoms): 483 to 3,691 s each on 16 vCPUs (Intel Xeon).", "rev-vdW-DF2 relaxation of a slab in our DFT code (96 atoms): 34 s on 16 vCPUs (AMD EPYC).", "rev-vdW-DF2 single point on a slab in our DFT code, with a search for lower electronic states, 3 runs (96 to 101 atoms): 38 to 483 s each on 16 vCPUs (AMD EPYC).", "r²SCAN+rVV10 single point on a slab in our DFT code, with a search for lower electronic states, 2 runs (96 to 101 atoms): 191 to 220 s each on 16 vCPUs (AMD EPYC, Intel Xeon).", "optB88-vdW single point on a slab in our DFT code, with a search for lower electronic states, 2 runs (96 to 101 atoms): 39 to 101 s each on 16 vCPUs (AMD EPYC, Intel Xeon).", "RPBE single point on a slab in our DFT code, with a search for lower electronic states, 2 runs (96 to 101 atoms): 37 to 141 s each on 16 vCPUs (AMD EPYC, Intel Xeon).", "searches for saddles and their ends with a learned potential, and not DFT (101 atoms): 21 s on one shared H100.", "rev-vdW-DF2 force constants of an adsorbate by finite differences in our DFT code (101 atoms): 952 s on 16 vCPUs (Intel Xeon)."]}